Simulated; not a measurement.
{"step": "Si–H → bare Si + H on a nearby anion", "site": "a dangling bond on Si, backed by three N", "place": "5.1 Å into the amorphous Si₃N₄ from interface 2, the N face, (000-1), of Al₀.₂₅Ga₀.₇₅N under Si₃N₄", "stack": "Si₃N₄ on the polar faces of Al₀.₂₅Ga₀.₇₅N", "series": ["the step X–H → bare X + H on a nearby anion (X is the site's own atom), at the dangling bonds in a stack of Si₃N₄ on the polar faces of Al₀.₂₅Ga₀.₇₅N", "X–H → bare X + H on a nearby anion (X is the site's own atom), at the dangling bond that H166 leaves in a stack of Si₃N₄ on the polar faces of Al₀.₂₅Ga₀.₇₅N, and in stacks of the same bonding, by the channel's share of Al"], "model": "The clean cell has 292 atoms and is 11.5 × 11.5 Å in the plane. It repeats 12 Å of Al₀.₂₅Ga₀.₇₅N and 11 Å of amorphous Si₃N₄, with no vacuum. In the plane the Al₀.₂₅Ga₀.₇₅N has r²SCAN's lattice constant of GaN (a = 3.184 Å). About a quarter of each plane's cations are Al, at random, but its band edges are an ordered alloy's. The film is one small network of about 3.0 g/cm³, which stands in for the glass. 10% of its atoms are H, which its band edges and permittivity leave out. Interface 1 has ten Ga–N and three Al–N bonds to the film. Interface 2 has seven N–Si bonds to the film, with three threefold N atoms left unbonded to it. Both faces' bonding was chosen by counting electrons, to fill every bond and to offset the crystal's polarisation. In r²SCAN the highest filled level, which lies mostly on N in the film, is 0.5 eV over the channel's valence edge. The cell has one twofold N atom, five fourfold N atoms and one fivefold Si atom. The cell has the bonds of a model of Si₃N₄ on the polar faces of GaN. That is one of 48 networks that were annealed by switching bonds under a model of springs, with 21 H atoms on chosen sorts of site. The learned potential PET-MAD relaxed the lowest, and r²SCAN chose among eight for a low energy, a clean gap, a small field in the channel and a usual density. The cell was aged until 47 anneals and pushes with PET-MAD proposed nothing that r²SCAN put 0.01 eV lower. r²SCAN then relaxed its atoms and its period. A real interface has many local structures, and this is only one.", "method": "Plane-wave PAW DFT in our DFT code, with waves that fade out about a cutoff of 510 eV and end at 561, the one k-point (¼, ¼, ¼) and 0.01 eV of Gaussian smearing. A model of springs sketched routes for this step, with its possible partners and the sides from which they meet. A learned potential followed those, and proposed 4 routes. The meta-GGA r²SCAN took a single point at each one's top, and relaxed the ends of the lowest 1, with all atoms free in a fixed lattice. It ran a climbing-image nudged elastic band of five inner images on 1 of them. The screened hybrid HSE06 then relaxed that route's ends and band again. The values in the double range-separated hybrid HISS are single points on HSE06's structures. The values in the GGA RPBE are single points on r²SCAN's structures. The periodic images of each stage's fitted dipole are removed by this study's own model of layered dielectrics. Every functional's start, top and end were solved with a search for lower electronic states. This is one step at one site of one model, and another mechanism can be lower. The energies have no vibrations, tunnelling or temperature.", "known_errors": "Against 10 measured activation energies of H₂'s reaction with dangling bonds and of the H's loss, with zero-point terms, HSE06 was 0.35 eV off on average (16% of their size). That missed our marks, but beat predicting no change between like cases. The others' mean misses were: HISS 0.36 eV (17%), r²SCAN 0.39 eV (18%). At the Si and Ge of a channel, its barriers counted from H₂ in the gas were on average 0.33 eV too low (21%), and its energies to free an H atom 0.48 eV too high (18%). Some of the measured barriers count from H₂ dissolved in the oxide, which could move that first error by 0.1 eV (6%) either way. Those are all in Si, SiGe, SiC or SiO₂, and no other material's, passivant's or step's energy was checked. In 162 cases drawn at random, a wider search from another seed found a top over 0.1 eV lower in r²SCAN for 11, by up to 1.05 eV (65% of its barrier). In 124 cases, VASP's r²SCAN barrier on the same structures differed by 0.01 eV on average (0.9%).", "conventions": "The reaction energy is the end's less the start's. Each is this route's own local minimum, with the reactants or the products side by side, and their lowest form can lie well under it. Atoms keep their numbers in the clean stack, but for added ones and the site's own H, which follow those, and z runs across the layers. Each near atom is given in one periodic image, so a bond may cross the cell's edge. An IAO charge is an atom's charge in our DFT code's intrinsic atomic orbitals.", "bonds_in_HSE06": {"broken": ["Si165–N252", "Si165–H293"], "formed": ["N252–H293"]}, "barrier_eV": {"HSE06": 2.1, "HISS": 2.36, "r²SCAN": 2.08, "RPBE": 1.89}, "reverse_barrier_eV": {"HSE06": 0.69, "HISS": 0.76, "r²SCAN": 0.62, "RPBE": 0.66}, "reaction_energy_eV": {"HSE06": 1.41, "HISS": 1.59, "r²SCAN": 1.46, "RPBE": 1.24}, "agreement_of_the_functionals": {"spread_of_the_barrier": "0.47 eV, or 22% of HSE06's barrier", "all_give_the_reaction_energy_one_sign": true}, "paths": {"HSE06": {"distance_along_it_angstrom": [0.0, 1.33, 2.58, 3.61, 4.67, 5.41, 6.27], "uncorrected_energy_eV": [0.0, 0.64, 1.78, 1.77, 2.1, 1.65, 1.41], "lengths_angstrom": {"Si165–N252": [1.74, 1.74, 1.82, 1.85, 2.0, 2.11, 2.27], "Si165–H293": [1.47, 1.46, 1.91, 2.15, 2.32, 2.46, 2.73], "N252–H293": [2.63, 2.57, 2.54, 2.1, 1.32, 1.03, 1.02]}}, "r²SCAN": {"distance_along_it_angstrom": [0.0, 1.33, 2.6, 3.58, 4.58, 5.39, 6.23], "uncorrected_energy_eV": [0.0, 0.57, 1.78, 1.8, 2.09, 1.67, 1.46], "lengths_angstrom": {"Si165–N252": [1.75, 1.74, 1.82, 1.86, 2.01, 2.15, 2.36], "Si165–H293": [1.47, 1.46, 1.88, 2.15, 2.32, 2.51, 2.83], "N252–H293": [2.64, 2.59, 2.53, 2.1, 1.32, 1.03, 1.02]}}}, "hydrogen's_vibrations_in_r²SCAN": {"moving_atoms_with_all_others_held": ["H293"], "harmonic_modes_per_cm": {"start": [840, 851, 2250], "top": ["1297i", 1322, 1534], "end": [810, 1117, 3336]}, "zero_point_energy_to_add_eV": {"barrier": {"H": -0.067, "D": -0.048}, "reverse_barrier": {"H": -0.149, "D": -0.106}, "reaction_energy": {"H": 0.082, "D": 0.058}}}, "rates": {"about": "Estimates as (kT/h) exp(−barrier/kT), with any zero-point term above, and with no entropy or tunnelling. They are for atoms that already lie as at that end, so the supply of a reactant isn't in them. A barrier under 0.15 eV has none, nor has a path with no top between its ends, or an end that is held or that lies over a dip. The isotope ratio is from the harmonic partition functions of the modes above. An error of 0.1 eV is a factor of 18 at 125 °C, and of 6 at 400 °C.", "forward at 125 °C": {"log10_per_second": {"HSE06": -12.8, "HISS": -16.1, "r²SCAN": -12.6, "RPBE": -10.2}, "spread_in_decades": 5.9, "rate_over_that_with_D_for_every_moving_H": 2.0}, "forward at 400 °C": {"log10_per_second": {"HSE06": -2.1, "HISS": -4.0, "r²SCAN": -1.9, "RPBE": -0.5}, "spread_in_decades": 3.5, "rate_over_that_with_D_for_every_moving_H": 1.7}, "reverse at 125 °C": {"log10_per_second": {"HSE06": 6.1, "HISS": 5.2, "r²SCAN": 7.0, "RPBE": 6.5}, "spread_in_decades": 1.8, "rate_over_that_with_D_for_every_moving_H": 3.9}, "reverse at 400 °C": {"log10_per_second": {"HSE06": 9.1, "HISS": 8.6, "r²SCAN": 9.6, "RPBE": 9.3}, "spread_in_decades": 1.0, "rate_over_that_with_D_for_every_moving_H": 2.4}}, "electrons_in_HSE06": {"gap of Al₀.₂₅Ga₀.₇₅N, eV": 3.72, "start": {"iao_charges": {"H293": -0.13, "Si165": 1.24, "N252": -1.12}}, "top": {"iao_charges": {"H293": 0.29, "Si165": 0.64, "N252": -1.0}, "localised orbitals over the valence edge of Al₀.₂₅Ga₀.₇₅N": [{"eV": 1.93, "spin": "both", "filling": 1.0, "largest_shares": {"Si165": 0.51}}]}, "end": {"iao_charges": {"H293": 0.3, "Si165": 0.68, "N252": -0.95}, "localised orbitals over the valence edge of Al₀.₂₅Ga₀.₇₅N": [{"eV": 1.33, "spin": "both", "filling": 1.0, "largest_shares": {"Si165": 0.46, "N252": 0.08, "N257": 0.08}}]}}, "ends_in_HSE06": {"start": [{"atom": "H293", "bonds_angstrom": {"Si165": 1.472}}, {"atom": "Si165", "bonds_angstrom": {"H293": 1.472, "N287": 1.689, "N257": 1.711, "N252": 1.744}, "bond_angles_degrees": [98.9, 104.5, 109.2, 112.4, 115.7, 115.9]}, {"atom": "N252", "bonds_angstrom": {"Si212": 1.695, "Si165": 1.744, "Si230": 1.781}, "bond_angles_degrees": [104.8, 113.3, 123.0]}], "end": [{"atom": "H293", "bonds_angstrom": {"N252": 1.018}}, {"atom": "Si165", "bonds_angstrom": {"N287": 1.738, "N257": 1.772}, "bond_angles_degrees": [92.7]}, {"atom": "N252", "bonds_angstrom": {"H293": 1.018, "Si212": 1.747, "Si230": 1.767}, "bond_angles_degrees": [101.8, 114.1, 117.6]}]}, "near_atoms_in_HSE06_angstrom": {"start": {"H293": [0.48, 0.14, -2.65], "N252": [1.16, 0.96, -0.25], "N273": [-0.91, -1.0, -0.32], "H168": [-0.87, 0.23, 2.04], "Si165": [1.6, 0.09, -1.7], "Si212": [0.17, 2.22, -0.78], "Si227": [-2.06, 0.37, -0.68], "N271": [-1.44, 2.02, -0.23], "Si189": [0.77, -1.85, -0.05], "N248": [1.01, -1.58, 1.68], "Si167": [-0.57, -1.16, 2.44], "N257": [2.02, -1.48, -1.15], "Si230": [2.36, 1.47, 0.97], "N239": [-2.28, 0.8, -2.4], "N246": [3.21, 0.12, 1.86], "N247": [0.74, 2.86, -2.34], "N237": [0.3, 3.85, -0.18], "N287": [3.07, 0.52, -2.41], "N173": [1.86, 2.83, 1.83], "N260": [3.56, 1.87, -0.18], "Si233": [4.23, 0.61, -1.12], "Si210": [3.73, -2.02, -1.44], "N236": [-1.64, -1.07, -4.4], "Si202": [0.7, 2.68, -4.06], "H170": [2.7, -0.81, -4.14], "N284": [-0.65, 1.75, -4.6]}, "top, those over 0.1 Å from the start": {"H293": [0.0, 0.0, 0.0], "N252": [1.01, 0.83, -0.13], "N273": [-1.08, -0.74, -0.26], "H168": [-0.53, 0.18, 2.06], "Si165": [1.34, -0.06, -1.89], "Si227": [-2.22, 0.48, -0.71], "N271": [-1.5, 2.08, -0.29], "Si189": [1.3, -2.38, 0.05], "N248": [1.15, -1.8, 1.68], "Si167": [-0.44, -1.24, 2.45], "N239": [-2.42, 0.86, -2.43], "N287": [2.95, 0.48, -2.4], "N260": [3.43, 1.86, -0.19], "Si233": [4.1, 0.59, -1.13]}, "end, those over 0.1 Å from the start": {"H293": [0.39, 0.47, 0.49], "N252": [1.12, 0.99, 0.02], "Si165": [1.38, 0.0, -2.01], "Si230": [2.41, 1.55, 1.08], "N173": [1.96, 2.96, 1.89], "Si233": [4.13, 0.59, -1.12]}}, "run_times": ["r²SCAN relaxation in our DFT code (292 atoms): 58 s on 16 vCPUs (AMD EPYC).", "r²SCAN single point with a search for lower states in our DFT code, 4 runs (292 atoms): 137 to 431 s each on 16 vCPUs (AMD EPYC, Intel Xeon).", "sketches of the reaction's routes from a model of springs: 4 s on 2 vCPUs (AMD EPYC).", "searches for saddles and their ends with a learned potential, and not DFT (292 atoms): 51 s on one shared H100.", "r²SCAN single point in our DFT code, 4 runs (292 atoms): 47 to 155 s each on 16 vCPUs (AMD EPYC, Intel Xeon).", "r²SCAN relaxation of a reaction's end in our DFT code, 2 runs (292 atoms): 90 to 123 s each on 16 vCPUs (AMD EPYC).", "r²SCAN elastic band in our DFT code (292 atoms): 743 s on 16 vCPUs (AMD EPYC).", "HSE06 relaxation in our DFT code (292 atoms): 342 s on 16 vCPUs (AMD EPYC).", "HSE06 single point with a search for lower states in our DFT code (292 atoms): 37 s on one H200.", "HSE06 relaxation of a reaction's end in our DFT code, 2 runs (292 atoms): 272 to 439 s each on 16 vCPUs (AMD EPYC).", "HSE06 elastic band in our DFT code (292 atoms): 7,665 s on 32 vCPUs (Intel Xeon).", "HSE06 single point with a search for lower states in our DFT code, 3 runs (292 atoms): 817 to 1,274 s each on 32 vCPUs (AMD EPYC, Intel Xeon).", "HISS single point with a search for lower states in our DFT code, 3 runs (292 atoms): 660 to 733 s each on 32 vCPUs (AMD EPYC).", "HISS single point with a search for lower states in our DFT code (292 atoms): 59 s on one H200.", "RPBE single point with a search for lower states in our DFT code, 4 runs (292 atoms): 94 to 140 s each on 16 vCPUs (AMD EPYC, Intel Xeon 6975P-C).", "r²SCAN displacements of hydrogen in our DFT code, 3 runs (292 atoms): 153 to 250 s each on 16 vCPUs (AMD EPYC, Intel Xeon)."]}